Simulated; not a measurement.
{"formula": "Ca7Ge6", "space_group": "Pnma", "property": "magnetic moments under pressure", "method": {"name": "r²SCAN, from cells of slightly less and more volume with the shape and atoms relaxed, at 0 K", "program": "dft", "known_error": "In our tests of r²SCAN on three strongly magnetic metals, the net moment's fall with pressure was within 12% of the measured one in two of them, but three times too small in YFe₂, and in 29 crystals whose d ln m/d ln V was 1 or more, another meta-GGA found no magnetic order in half, and typically differed by a factor of two in the rest."}, "caution": "The crystal's structure or ground state is in some doubt; see the notes after the results.", "structure": {"cell": {"a": 7.386, "b": 22.338, "c": 8.07}, "sites": [["Ca", "4c", 0.186, 0.25, 0.0173], ["Ca", "8d", 0.0175, 0.1627, 0.6786], ["Ca", "8d", 0.1453, 0.6437, 0.8169], ["Ca", "8d", 0.1651, 0.5183, 0.1788], ["Ge", "4c", 0.078, 0.25, 0.3769], ["Ge", "4c", 0.3102, 0.25, 0.6039], ["Ge", "8d", 0.0036, 0.5544, 0.5402], ["Ge", "8d", 0.1851, 0.0976, 0.9722]], "relaxed_in": "r²SCAN", "starting_structure": "a measured one from the Crystallography Open Database"}, "values": {"log_moment_slope_with_log_volume": null, "hydrostatic_bulk_modulus_GPa": 45.6}, "ground_state": {"method": "r²SCAN", "program": "dft", "energy_above_hull_meV_per_atom": 14, "magnetic_order": "ferromagnetic", "kind_of_order_is_decided_in_this_method": false}, "notes_on_the_results": {"notes": ["With 2% less and more volume (steps of 0.02 in ln V), and the shape and atoms relaxed, in the same magnetic order, the pressure changes by +0.95 and −0.87 GPa, which is a bulk modulus of 45.6 GPa. Each 1% of volume changes a by 0.37%, b by 0.32% and c by 0.31%.", "The moments are too weak for a slope, at 0.044 μB per atom. From the squeezed cell to the stretched one, the integral of the spin density's size is 0.045, 0.044 and 0.042 μB per atom.", "The remaining notes are on the crystal's structure and ground state.", "The magnetic order is undecided, since a rougher run with opposed spins, which are slight within the atomic spheres, ended near or below parallel spins and wasn't followed up. DFT often gives a metal weak moments that the real one lacks, so this one's may not be real."]}, "run_times": {"this_property": ["r²SCAN relaxation in a fixed cell, 6 runs (52 atoms, 72 k-points, spin-polarised): from 3.6 min (1 step) to 8.5 min (5 steps) on 16 vCPUs (Intel Xeon), summing to 31 min."]}}